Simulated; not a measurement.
{"formula": "Sc3IrC4", "space_group": "Immm", "property": "vacancy", "of": {"defect": "C vacancy", "charge": 0}, "method": {"name": "r²SCAN supercell, relaxed in a fixed cell", "program": "dft", "known_error": "In 25 pure metals the vacancy's energy was 0.3 eV from the measured one on average and up to 1.1 eV off; no alloy or metallic compound was checked, and of magnetic compounds only two oxides, whose O vacancies were 0.3 and 0.9 eV too high."}, "notes": ["It is in a supercell of 72 atoms that repeats every 10.3 Å.", "In the compound the chemical potential of C is at most its element's, and wherever it is lower, the vacancy costs less by as much.", "The values leave out spin–orbit coupling.", "The remaining notes are on the crystal's structure and ground state.", "A measured crystal that otherwise matches it is reported with a distortion to a lower symmetry, which the calculated one lacks."], "values": {"formation_energy_with_its_atom_put_in_its_element_eV": 1.6, "the_same_with_no_atom_moved_eV": 1.88, "element_as": "graphite (space group P6_3/mmc)", "change_of_net_moment_muB": 0.0}, "structure": {"cell": {"a": 3.447, "b": 4.432, "c": 12.187}, "sites": [["Sc", "2a", 0, 0, 0], ["Sc", "4j", 0.5, 0, 0.3094], ["Ir", "2c", 0.5, 0.5, 0], ["C", "8l", 0, 0.3364, 0.3722]], "relaxed_in": "r²SCAN", "starting_structure": "a calculated one from the Materials Project"}, "ground_state": {"method": "r²SCAN", "program": "dft", "energy_above_hull_meV_per_atom": 0, "magnetic_order": "none"}, "notes_on_the_results": {"notes": ["Relaxing moves the nearest atom, C, by 0.13 Å outwards.", "A learned potential (PET-OMat) gave DFT its first guess, and found no other low minimum by pushing the atoms around this vacancy."]}, "run_times": {"this_property": ["The learned potential PET-OMat, relaxations of a supercell with a vacancy (71 atoms, 1 defect position): 43 s on 16 vCPUs (AMD EPYC).", "r²SCAN relaxation in a fixed cell, 2 runs (3×3×3 k-mesh): 45 s (72 atoms, 5 steps) and 55 s (71 atoms, 6 steps) on 16 vCPUs (AMD EPYC).", "r²SCAN single point, 5 runs: from 28 s (8 atoms, 1,728 k-points) to 2.6 min (71 atoms, 192 k-points) on 16 vCPUs (AMD EPYC), summing to 6.3 min.", "r²SCAN single point (8 atoms, 243 k-points): 6 s on 4 vCPUs (AMD EPYC).", "Together these used 2.3 vCPU-hours.", "Its runs, timed or not, include those on the perfect crystal, but not any shared ones behind its element's energy."]}}